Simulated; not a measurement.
{"formula": "C4H6Cl2CuN2O2", "space_group": "Pc", "property": "magnetic ground state among collinear orders", "method": {"name": "r²SCAN+rVV10", "program": "dft", "known_error": "On insulators without a U in our tests, it told rightly whether a magnet has a net moment or is an antiferromagnet in 124 of 135, missed measured ordered moments by 0.4 μB on average, and gave an order to 9 of 22 that really have none. Its competing phases and elements may have used any of our builds. Put on one zero, their energies agreed within 0.13 meV per atom in nine of ten, but about one magnetic run in fifty ended in another state."}, "notes": ["The moments are spins alone, and a site's is that within a sphere whose radius is about 0.4 of its atom's shortest bond.", "A label such as N1 counts that element's sites, in the structure's order.", "r²SCAN binds monovalent Cu in oxides too weakly against divalent Cu and the metal, by about 0.1 eV for each Cu atom in our test against measurement. So it makes Cu₂O unstable against CuO and Cu, though the real one is stable. r²SCAN binds monovalent Cu in halides too weakly against divalent Cu and the metal, by 0.3 to 0.5 eV for each Cu atom in our tests against measurement. So it makes the real CuCl, CuBr and CuI unstable, and halides with less Cu too stable.", "Without a U, the gap in r²SCAN+rVV10 of a compound with moments on an open d shell can be several times too narrow."], "caution": "Some of these results are doubtful; see the notes after them.", "values": {"magnetic_order": "ferromagnetic", "kind_of_order_is_decided_in_this_method": false, "net_moment_μB_per_formula_unit": 1.0, "magnetisation_T": 0.065, "site_moments_μB": {"Cu": 0.62, "N1": 0.05, "Cl1": 0.09, "Cl2": 0.1}, "list_of_orders": [{"order": "parallel spins", "energy_meV_per_magnetic_atom": 0}, {"order": "spins opposed in none of the Cu–Cu pairs at 3.72 Å, none at 6.09 Å and all at 8.29 Å", "energy_meV_per_magnetic_atom": 0.0}, {"order": "spins opposed in all of the Cu–Cu pairs at 3.72 Å, all at 6.09 Å and all at 8.29 Å", "energy_meV_per_magnetic_atom": 0.2}, {"order": "spins opposed in half of the Cu–Cu pairs at 3.72 Å, none at 6.09 Å and none at 8.29 Å", "energy_meV_per_magnetic_atom": 0.3}]}, "structure": {"cell": {"a": 9.477, "b": 3.724, "c": 11.87, "beta": 121.13}, "sites": [["Cu", "2a", -0.0005, 0.1833, 0.0009], ["C", "2a", 0.2884, -0.0047, 0.9818], ["C", "2a", 0.3541, 0.291, 0.177], ["C", "2a", 0.4528, 0.0748, 0.5255], ["C", "2a", 0.5674, 0.0373, 0.1502], ["O", "2a", 0.0579, 0.1205, 0.656], ["O", "2a", 0.3185, 0.4707, 0.2466], ["N", "2a", 0.2394, 0.1606, 0.0554], ["N", "2a", 0.5173, 0.2159, 0.2211], ["H", "2a", 0.1504, 0.2957, 0.6888], ["H", "2a", 0.1914, 0.0892, 0.3848], ["H", "2a", 0.4884, 0.2157, 0.4646], ["H", "2a", 0.6031, 0.3137, 0.3126], ["H", "2a", 0.6988, -0.0064, 0.1965], ["H", "2a", 0.9662, 0.2364, 0.6563], ["Cl", "2a", 0.7527, 0.2724, 0.9811], ["Cl", "2a", 0.9365, 0.4481, 0.3325]], "relaxed_in": "r²SCAN+rVV10", "starting_structure": "a measured one from the Crystallography Open Database"}, "ground_state": {"method": "r²SCAN+rVV10", "program": "dft", "energy_above_hull_meV_per_atom": 159}, "notes_on_the_results": {"notes": ["By their coarse meshes of k-points, the list's energies can be several meV off.", "The lowest orders that were compared lie within 1 meV per magnetic atom of each other, so in this method the crystal would order only below about 10 K, if at all, unless other pairs of spins couple more strongly.", "The magnetic order is undecided, since the lowest states are too close to rank with confidence. One of them has opposed spins and no net moment, and the values are for another.", "This is the lowest state found from 12 collinear starts. The list's distances and energies, per Cu, are from rougher runs with fewer k-points, on the structure relaxed from parallel spins. With the full k-points, and relaxed only where that promised a gain, the best other state lies within 0.1 meV per Cu of it. The gap depends on the order: in r²SCAN+rVV10 and on the same k-points, another state, with opposed spins and no net moment, has a gap that is 0.05 eV wider. The list leaves out further states, from +0.3 up."]}}